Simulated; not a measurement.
{"formula": "LiTaO3", "space_group": "C2/m", "property": "orbital make-up of the electronic states", "method": {"name": "r²SCAN, with Löwdin's projections of the states", "program": "our DFT code", "known_error": "In our tests on 61 crystals, our DFT code and VASP agreed within 0.05 eV on a centre and 1 point on a share nine times in ten, but another choice of orbitals often changes a share by 10 to 60% of itself, and typically moves a centre by 0.1 eV, or by 0.3 for an early metal's d and 0.7 for a metal's p."}, "notes": ["Our DFT code projects the states on free atoms' orbitals, made orthogonal by Löwdin's method, and our own script averages over energy, so counts and shares are approximate.", "A shell's centre is the mean energy of the middle 80% of its filled states, over all its element's atoms, and its marks are the means around their 10% and 90% points. Its count includes its share of the bonds, so a formally empty shell has one too.", "What a shell has below the lowest energy that is counted, as in the 2s bands of N, O and F, is left out, so its count can be short.", "Energies are from the valence-band top, and states are counted down to −12 eV. A shell may have gaps between its marks, so its centre is a mean and needn't be a level. Weight in a distant band can pull a mark far out, and the centre too.", "The shares of the highest filled and the lowest empty state are means over any states that are degenerate with them. Those within 0.3 eV can differ, since a flatter band nearby can outweigh that state.", "The rest of the states lies in shells that aren't named, such as most elements' outer s, or in no orbital, as between the atoms. Most metals' empty p shells aren't projected on, so their neighbours' counts and shares take in part of that weight.", "These states are calculated without spin–orbit coupling, which would split Ta 5d.", "The remaining notes are on the crystal's structure and ground state.", "In a wide-gap oxide of Ti, V, Nb, Ta, Mo or W, the gap in r²SCAN is typically 0 to 15% below the measured edge of absorption, by our tests."], "structure": {"cell": {"a": 9.32, "b": 8.351, "c": 6.159, "beta": 91.54}, "sites": [["Li", "4g", 0, 0.1858, 0], ["Li", "4i", 0.1849, 0, 0.6753], ["Ta", "4h", 0, 0.3051, 0.5], ["Ta", "4i", 0.2581, 0, 0.2266], ["O", "4i", 0.1547, 0, 0.9716], ["O", "4i", 0.3687, 0, 0.5572], ["O", "8j", 0.1, 0.3291, 0.7911], ["O", "8j", 0.1286, 0.1555, 0.3816]], "relaxed_in": "r²SCAN", "starting_structure": "a guess, made by putting other elements into another crystal's structure, and relaxing or resizing it with learned potentials"}, "values": {"filled_shells": {"Ta 5d": {"electrons_per_atom": 2.3, "centre_eV": -3.5, "lower_mark_eV": -4.8, "upper_mark_eV": -1.6}, "O 2p": {"electrons_per_atom": 5.0, "centre_eV": -2.11, "lower_mark_eV": -4.4, "upper_mark_eV": -0.5}}, "shares_within_0.3_eV_of_the_valence_band_top_percent": {"O 2p": 98, "Ta 5d": 1, "the rest": 1}, "shares_within_0.3_eV_of_the_conduction_band_bottom_percent": {"Ta 5d": 85, "O 2p": 12, "the rest": 3}, "shares_of_the_highest_filled_state_percent": {"O 2p": 98, "Ta 5d": 1, "the rest": 1}, "shares_of_the_lowest_empty_state_percent": {"Ta 5d": 85, "O 2p": 12, "the rest": 3}}, "ground_state": {"method": "r²SCAN", "program": "our DFT code", "energy_above_hull_meV_per_atom": 62, "magnetic_order": "none"}, "notes_on_the_results": {"notes": ["The remaining notes are on the crystal's structure and ground state.", "The crystal lies 62 meV per atom above another structure of this formula, a measured one (COD 2101846) in space group R3c."]}, "run_times": {"this_property": ["Our DFT code, r²SCAN single point with density of states (20 atoms, 4×4×4 k-mesh, 9×9×9 k-mesh for the density of states): 51 s on 16 vCPUs (Intel Xeon)."]}}